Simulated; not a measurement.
{"formula": "Sn2SeS3", "space_group": "Cm", "property": "Seebeck coefficient against doping and temperature", "of": {"carriers": "electrons"}, "method": {"name": "Boltzmann equation at a constant relaxation time, on r²SCAN's bands with spin–orbit coupling and without rVV10", "program": "The DFT code and BoltzTraP2 26.3.1", "known_error": "In our only tests with gaps over 1 eV in r²SCAN, on three oxides and TiCoSb, whose gaps reach 2.2 eV, it fell short of all 14 measured coefficients, typically by a third."}, "notes": ["BoltzTraP2 interpolated the bands from 585 k-points that symmetry leaves distinct, and misses further points near the edges by about 2 meV.", "Each mass is that of one parabolic band with as many electrons and the same conductivity or Seebeck coefficient.", "The values without an axis are for grains of all orientations side by side. In so low a symmetry the axes are the conductivity's principal ones, which are found anew at each doping and temperature.", "While one sign of carrier conducts, the coefficient depends on how the relaxation time changes with energy, and not on its length. The second set of values has scattering in proportion to the density of states, which in doped crystals missed measurements by more, nearly always falling short, and sometimes had the wrong sign.", "The highest power factor is sought among the dopings of 10¹⁷ to 10²¹ per cm³ that give the coefficient the carriers' own sign, and leave the Fermi level within 0.5 eV of the gap.", "Doping only moves the Fermi level in the static crystal's bands, which is crude at 10²¹ per cm³. Phonon drag and polarons are left out, and whether the crystal can be so doped or so heated isn't calculated.", "The remaining notes are on the crystal's structure and ground state.", "The gap in r²SCAN+rVV10 is typically 20 to 30% too narrow, by our tests."], "caution": "The crystal's structure or ground state is in some doubt; see the notes after the results.", "structure": {"cell": {"a": 13.688, "b": 3.704, "c": 6.407, "beta": 117.83}, "sites": [["Sn", "2a", 0, 0, 0], ["Sn", "2a", 0.5004, 0, 0.4974], ["Se", "2a", 0.1332, 0, 0.7982], ["S", "2a", 0.3799, 0, 0.711], ["S", "2a", 0.6196, 0, 0.2848], ["S", "2a", 0.8798, 0, 0.2128]], "relaxed_in": "r²SCAN+rVV10", "starting_structure": "a calculated one from the Open Quantum Materials Database"}, "values": {"net_doping_per_cm3": [1e+18, 1e+19, 1e+20, 1e+21], "seebeck_coefficient_microvolt_per_K": {"300 K": [-546, -350, -166, -46], "600 K": [-638, -440, -247, -88], "900 K": [-687, -492, -297, -121]}, "seebeck_coefficient_with_scattering_by_density_of_states_microvolt_per_K": {"300 K": [-488, -293, -121, -24], "600 K": [-585, -387, -198, -53], "900 K": [-637, -440, -247, -82]}, "seebeck_coefficient_by_axis_microvolt_per_K": {"best conducting": {"300 K": [-538, -342, -162, -47], "600 K": [-646, -448, -253, -90], "900 K": [-691, -498, -302, -124]}, "second": {"300 K": [-556, -360, -174, -48], "600 K": [-635, -437, -246, -91], "900 K": [-690, -493, -298, -125]}, "third": {"300 K": [-545, -347, -156, -39], "600 K": [-622, -424, -229, -66], "900 K": [-660, -468, -271, -91]}}, "conductivity_over_relaxation_time_1e18_per_ohm_m_s": {"300 K": [0.056, 0.56, 5.5, 49], "600 K": [0.053, 0.53, 5.3, 48], "900 K": [0.051, 0.51, 5.0, 46]}, "conductivity_over_relaxation_time_by_axis_1e18_per_ohm_m_s": {"best conducting": {"300 K": [0.077, 0.77, 7.3, 69], "600 K": [0.07, 0.7, 7.1, 67], "900 K": [0.069, 0.69, 6.9, 65]}, "second": {"300 K": [0.069, 0.69, 7.1, 64], "600 K": [0.07, 0.7, 6.9, 63], "900 K": [0.067, 0.66, 6.6, 61]}, "third": {"300 K": [0.021, 0.22, 2.1, 15], "600 K": [0.019, 0.19, 1.8, 13], "900 K": [0.017, 0.16, 1.6, 12]}}, "undoped_seebeck_coefficient_microvolt_per_K": {"900 K": -454}, "undoped_seebeck_coefficient_with_scattering_by_density_of_states_microvolt_per_K": {"900 K": -716}, "undoped_seebeck_coefficient_by_axis_microvolt_per_K": {"best conducting": {"900 K": -310}, "second": {"900 K": -749}, "third": {"900 K": -190}}, "undoped_conductivity_over_relaxation_time_1e18_per_ohm_m_s": {"900 K": 0.0048}, "undoped_conductivity_over_relaxation_time_by_axis_1e18_per_ohm_m_s": {"best conducting": {"900 K": 0.0074}, "second": {"900 K": 0.0053}, "third": {"900 K": 0.0019}}, "undoped_carriers_of_each_sign_per_cm3": {"900 K": 7.3e+16}, "fermi_level_above_the_conduction_band_bottom_eV": {"300 K": [-0.1, -0.03, 0.04, 0.23], "600 K": [-0.25, -0.13, 0.0, 0.22], "900 K": [-0.43, -0.25, -0.06, 0.2]}, "conductivity_mass_in_electron_masses": {"300 K": [0.51, 0.51, 0.51, 0.57], "600 K": [0.53, 0.53, 0.54, 0.59], "900 K": [0.56, 0.56, 0.56, 0.61]}, "seebeck_mass_in_electron_masses": {"300 K": [1.5, 1.5, 1.5, 1.6], "600 K": [1.5, 1.5, 1.5, 1.6], "900 K": [1.5, 1.5, 1.5, 1.5]}, "highest_power_factor_over_relaxation_time_1e10_W_per_m_K2_s": {"300 K": 16, "600 K": 42, "900 K": 70}, "doping_at_that_power_factor_per_cm3": {"300 K": 2e+20, "600 K": 4e+20, "900 K": 7e+20}, "seebeck_coefficient_at_that_power_factor_microvolt_per_K": {"300 K": -130, "600 K": -141, "900 K": -150}, "gap_of_these_bands_eV": 1.38}, "ground_state": {"method": "r²SCAN+rVV10", "program": "dft", "energy_above_hull_meV_per_atom": 7, "magnetic_order": "none"}, "notes_on_the_results": {"notes": ["The bands have a gap of 1.38 eV, against a gap of 1.41 eV without spin–orbit coupling.", "Within 0.3 eV of their bottom, the conduction bands have minima at a point near k = (0.13, 0.46, −0.53) (2 valleys), at a point near k = (0.43, 0, −0.08) (2 valleys, 0.02 eV higher) and at a point near k = (0, 0.48, 0.5) (2 valleys, 0.15 eV higher). Here k is in the reciprocal axes of the conventional cell. Valleys with a barrier of under 15 meV between them count as one.", "The undoped values hang on the gap, and the coefficient above all on the assumption that electrons and holes have the same relaxation time. At 900 K they hold only for a perfect crystal, since a real one's defects can outnumber so few carriers. At 300 and 600 K the gap is too wide for the sums to give them.", "The remaining notes are on the crystal's structure and ground state.", "The crystal's relaxation moved far from the starting structure."]}, "run_times": {"this_property": ["r²SCAN single point, 2 runs (6 atoms): 8 s (60 k-points) and 18 s (240 k-points) on 4 vCPUs (AMD EPYC).", "r²SCAN single point with band energies, 3 runs (6 atoms, 60 k-points): from 8 s (bands at 11 k-points) to 17 s (bands at 113 k-points) on 4 vCPUs (AMD EPYC), summing to 34 s.", "r²SCAN+SOC single point with band energies, 3 runs (6 atoms, 60 k-points): from 11 s (bands at 72 k-points) to 28 s (bands at 295 k-points) on 16 vCPUs (AMD EPYC), summing to 57 s.", "BoltzTraP2, band interpolation and Boltzmann transport (6 atoms, 18 bands, 585 irreducible k-points): 10 s on 4 vCPUs (AMD EPYC).", "BoltzTraP2, band interpolation and search for valleys (6 atoms, 18 bands, 585 irreducible k-points): 6 s on 4 vCPUs (AMD EPYC).", "Together these used 20 vCPU-minutes."]}}